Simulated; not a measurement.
{"subject": "A step of wet etching: the Ge–Si bond of GeH(SiH₃)(OH)–SiH₃, attacked in water by HF₂⁻ with NH₄⁺, with 3 further water molecules", "context": "The cluster is a free molecule that stands for one site of SiGe, with no lattice to hold it. The etchant is met in buffered HF. Clusters and etchants are crossed systematically, so this needn't be a workable etch, and one step's rate isn't a film's etch rate.", "cluster_smiles": "[OH][GeH:1]([SiH3])[SiH3:2]", "etchant_smiles": "[F-:3].F.[NH4+]", "numbered_atoms": "1 is the centre, 2 leaves it, and 3 or an atom like it attacks. Protons on N, O, S and halogens are free to move, so the names are of the starting forms.", "total_charge": 0, "method": {"search": "A learned potential (OrbMol-v2), with a correction for the solvent that we fitted to DFT, searched at random for the complexes, intermediates and saddles, with protons passing directly or by way of the other molecules. It kept only paths on which the named etchant breaks the named bond, though a water may bind the centre too, and which leave the cluster's other bonds whole. So an attack by another of the molecules, on another bond or on a capping group may be faster. Most of that search ran on a quicker network that we taught to copy the potential, which then refined the lowest. All structures are closed shells, so no path by way of radicals, or of the solid's own electrons and holes, was searched.", "structures_and_vibrations": "B3LYP-D4 in PySCF, in a C-PCM continuum of water with SMD's radii (but at least 2 Å for metals), then converged the lowest candidates, followed each saddle downhill to both its ends by relaxations in short steps, and gave the vibrations, by differences of its forces. Its basis is def2-SVP on H to F, and def2-TZVP on heavier atoms without the main groups' f functions, with diffuse functions on N, chalcogens and halogens. Every structure, vibration and energy here is from DFT or beyond. ", "energies": "Final energies are single points by PySCF, in the def2-TZVPD basis with density fitting, in SMD's continuum of water at 25 °C, with SMD18's radii for Br and I and at least 2 Å for each metal. Elements past Kr have def2's scalar-relativistic core potentials, and there is no other relativity, no spin–orbit coupling and no counterpoise correction. The second continuum is C-PCM, with 1.2 times the van der Waals radii (1.32 Å for H, and at least 2.4 Å for metals) and no surface tensions. The values in a vacuum are on the same structures. There most ions with two or more negative charges don't bind their last electrons, which only the basis holds in. CCSD(T) is a composite estimate of its basis limit in a vacuum, with ωB97M-V's solvation energy added: Hartree–Fock in quadruple zeta, MP2's correlation extrapolated from triple and quadruple zeta (both by PySCF), and Psi4's DLPNO-CCSD(T) less its local MP2 in triple zeta, with its normal cut-offs, but for a tight one on pairs and looser ones on triples. The bases are jun-cc-pV(n+d)Z for H, B to F and Al to Cl, cc-pwCVnZ for the d block, and aug-cc-pwCVnZ less its highest diffuse shell for the heavier p block, with core potentials from Cu on. The d block's outer cores and the heavier p block's d shells are correlated, and other cores are frozen. On 14 small reactions of ours, the local approximation was 0.014 eV (0.6% of their mean size) from canonical CCSD(T) on average, and at most 0.04 eV (3%), and bound every complex a little too weakly.", "charges_and_bond_orders": "Charges, Wiberg's bond orders (both in intrinsic atomic orbitals) and frontier levels are ωB97M-V's in SMD. Atoms are numbered by their lines in that point's own structure, and angles are in degrees.", "free_energies": "A free energy adds to each method's energy the zero-point and thermal terms of a rigid rotor and harmonic oscillator, with Grimme's free-rotor entropy for soft modes, at 1 mol/L. Each state is the lowest arrangement that was found for it, with no symmetry number or entropy of conformers, so values are for one bond. Changes of conformer and of hydrogen bonds, the moves of protons away from an intermediate's centre or within the reactants' and products' complexes, and a metal's uptake of water are all taken to be fast.", "barriers_and_rates": "The barrier is the largest rise in free energy along the path, from the separate reactants, their complex, or any intermediate that is reached before that rise's top. B3LYP-D4, with estimated thermal terms, judges which minima off the path are so reached. But where such a minimum seemed deep enough to raise the barrier, and its way in lay within about 30 kJ/mol of that top, ωB97M-V at 25 °C settles it for all methods. Every method's barrier is along the path that is lowest by ωB97M-V, which needn't be its own lowest. Rates are Eyring's, with no tunnelling or recrossing. The continuum is that of pure water at 25 °C at every temperature, which is a rough stand-in for a hot or concentrated bath, and its own entropy is counted in the energy. Bringing molecules together costs a gas's entropy here, so a barrier from the separate reactants probably grows too fast with temperature, by roughly 15 kJ/mol in 100 K, and these rates give no reliable activation energy."}, "known_errors": "These calculations missed their check against measurements, in every method. On 31 measured rates of molecules in water, ωB97M-V's barriers are 13 kJ/mol (17%) off on average, which is over a hundredfold in rate. It orders 49 of 53 clearly different pairs of molecules' rates rightly, but its differences are about as far off as the measured ones are large. Against 19 etch rates of Si, Ge and their compounds, each taken as one site's barrier, it's 27 kJ/mol (30%) off, and orders only 16 of 21 clear pairs rightly, so it doesn't predict selectivities. Its 22 activation energies are 30 kJ/mol (51%) too low on average. No molecule tested an oxidation, fluoride's attack on Si, or any bond of Si or Ge but Si–O, and nothing tested HfO₂, ZrO₂, a low-k film or any III–V compound but AlN. For bonds of Ge, ωB97M-V rightly makes SiGe slower than Si in TMAH, but with a barrier 40 kJ/mol (46%) too high. That of Ge in H₂O₂ is 57 (83%) too high, which wrongly makes it slower than Si there, though it really etches far faster. In our own tests, three new searches in place of the one, with an earlier and less thorough way of following them up, moved 102 barriers by 4 kJ/mol (6%) on average, 13 of them by over 10, and by at most 26. Converging and vibrating the structures again in a triple-zeta basis on every atom moved 21 smaller cases' barriers by 1.2 kJ/mol (1.4%) on average, and by at most 4. The forces leave out the grid's response. Adding it, on a finer grid, moved 34 structures' free energies by 0.3 kJ/mol on average (0.4% of a typical barrier), and by at most 3.", "separate_reactants": {"about": "The zero of every level is the cluster alone at 1 mol/L, and the etchant together with its waters at 1 mol/L, each in the continuum. That leaves out the coming together of HF₂⁻ and NH₄⁺ from a dilute bath, whose free energy is +11 kJ/mol by ωB97M-V at 1 mol/L, from three waters round each.", "cluster": {"centre": "Ge2", "centre's_charge": 0.5, "centre's_neighbours": [{"atoms": "Ge2–Si4", "group": "SiH₃, which leaves", "length_ang": 2.402, "bond_order": 0.96, "charge": 0.42}, {"atoms": "Ge2–O1", "group": "OH", "length_ang": 1.845, "bond_order": 0.73, "charge": -0.89, "hydrogen_bonds_accepted": 0, "angle_from_the_leaving_atom": 108}, {"atoms": "Ge2–Si3", "group": "SiH₃", "length_ang": 2.402, "bond_order": 0.96, "charge": 0.42, "angle_from_the_leaving_atom": 115}, {"atoms": "Ge2–H6", "group": "H", "length_ang": 1.542, "bond_order": 0.95, "charge": -0.08, "angle_from_the_leaving_atom": 112}], "highest_filled_eV": -9.269, "lowest_empty_eV": 0.856}, "etchant_with_its_waters": {"molecules": "HF₂⁻ + NH₄⁺ + 3 H₂O", "highest_filled_eV": -11.541}}, "mechanism": "direct: no adduct of the new group was found to lie on the path", "lowest_path_found": [{"point": "the reactants' complex", "molecules": "GeSi₂H₈O + HF₂⁻ + NH₄⁺ + 3 H₂O", "free_energy_at_25_C_kJ_per_mol": {"ωB97M-V": 25.7, "PBE0-D3(BJ)": 22.1, "r²SCAN-D4": 20.9, "LC-ωPBE-D3(BJ)": 25.1, "ωB97M-V in C-PCM": 27.3}, "energy_without_thermal_terms_by_ωB97M-V_kJ_per_mol": -31.8, "centre": "Ge2", "centre's_charge": 0.48, "centre's_neighbours": [{"atoms": "Ge2–Si4", "group": "SiH₃, which leaves", "length_ang": 2.394, "bond_order": 0.98, "charge": 0.44}, {"atoms": "Ge2–O1", "group": "OH", "length_ang": 1.843, "bond_order": 0.72, "charge": -0.82, "hydrogen_bonds_accepted": 2, "angle_from_the_leaving_atom": 102}, {"atoms": "Ge2–Si3", "group": "SiH₃", "length_ang": 2.4, "bond_order": 0.97, "charge": 0.42, "angle_from_the_leaving_atom": 116}, {"atoms": "Ge2–H12", "group": "H", "length_ang": 1.547, "bond_order": 0.93, "charge": -0.09, "angle_from_the_leaving_atom": 112}], "imaginary_modes_counted_as_real_per_cm": ["4i"]}, {"point": "saddle 1", "what": "Between the two ends of its descents, Ge2–F5 forms, Ge2–Si4 breaks, H19 moves from F6 to O9 and H27 moves from O9 to Si4.", "unstable_mode_per_cm": "670i", "that_mode_mostly_changes": ["Si4–H27", "O9–H27"], "free_energy_at_25_C_kJ_per_mol": {"ωB97M-V": 143.9, "PBE0-D3(BJ)": 141.9, "r²SCAN-D4": 133.4, "LC-ωPBE-D3(BJ)": 151.0, "ωB97M-V in C-PCM": 149.8}, "energy_without_thermal_terms_by_ωB97M-V_kJ_per_mol": 102.1, "centre": "Ge2", "centre's_charge": 1.02, "centre's_neighbours": [{"atoms": "Ge2–Si4", "group": "SiH₃, which leaves", "length_ang": 3.48, "bond_order": 0.07, "charge": -0.11}, {"atoms": "Ge2–O1", "group": "OH", "length_ang": 1.786, "bond_order": 0.83, "charge": -0.89, "hydrogen_bonds_accepted": 0, "angle_from_the_leaving_atom": 92}, {"atoms": "Ge2–Si3", "group": "SiH₃", "length_ang": 2.401, "bond_order": 0.94, "charge": 0.41, "angle_from_the_leaving_atom": 80}, {"atoms": "Ge2–F5", "group": "F", "length_ang": 1.848, "bond_order": 0.52, "charge": -0.59, "hydrogen_bonds_accepted": 1, "angle_from_the_leaving_atom": 165}, {"atoms": "Ge2–H12", "group": "H", "length_ang": 1.534, "bond_order": 0.91, "charge": -0.08, "angle_from_the_leaving_atom": 67}], "other_changing_bonds": [{"atoms": "Si4–H27", "length_ang": 1.98, "bond_order": 0.41}, {"atoms": "F6–H19", "length_ang": 1.43, "bond_order": 0.2}, {"atoms": "O9–H19", "length_ang": 1.036, "bond_order": 0.63}, {"atoms": "O9–H27", "length_ang": 1.141, "bond_order": 0.49}], "other_imaginary_modes_counted_as_real_per_cm": ["81i"]}, {"point": "the products' complex", "molecules": "GeSiH₅OF₂⁻ + SiH₄ + NH₄⁺ + 3 H₂O", "free_energy_at_25_C_kJ_per_mol": {"ωB97M-V": -16.9, "PBE0-D3(BJ)": 6.7, "r²SCAN-D4": -8.4, "LC-ωPBE-D3(BJ)": -4.7, "ωB97M-V in C-PCM": -13.3}, "energy_without_thermal_terms_by_ωB97M-V_kJ_per_mol": -71.2, "centre": "Ge2", "centre's_charge": 1.08, "centre's_neighbours": [{"atoms": "Ge2–Si4", "group": "SiH₄, which leaves", "length_ang": 6.372, "bond_order": 0, "charge": 0.57}, {"atoms": "Ge2–O1", "group": "OH", "length_ang": 1.838, "bond_order": 0.69, "charge": -0.85, "hydrogen_bonds_accepted": 1}, {"atoms": "Ge2–Si3", "group": "SiH₃", "length_ang": 2.393, "bond_order": 0.94, "charge": 0.4}, {"atoms": "Ge2–F5", "group": "F", "length_ang": 1.961, "bond_order": 0.39, "charge": -0.65, "hydrogen_bonds_accepted": 1}, {"atoms": "Ge2–F6", "group": "F", "length_ang": 1.976, "bond_order": 0.38, "charge": -0.66, "hydrogen_bonds_accepted": 1}, {"atoms": "Ge2–H12", "group": "H", "length_ang": 1.535, "bond_order": 0.9, "charge": -0.12}]}], "barrier": {"at_25_C_kJ_per_mol": {"ωB97M-V": 143.9, "PBE0-D3(BJ)": 141.9, "r²SCAN-D4": 133.4, "LC-ωPBE-D3(BJ)": 151.0, "ωB97M-V in C-PCM": 149.8}, "range_over_the_methods_kJ_per_mol": 17.6, "that_range_as_percent_of_ωB97M-V's_barrier": 12, "by_ωB97M-V_it_runs": "from the separate reactants to saddle 1", "its_parts_by_ωB97M-V_kJ_per_mol": {"energy_in_a_vacuum": 134.2, "the_continuum": -32.1, "zero_point_energy": -6.7, "thermal_enthalpy": 2.2, "minus_T_times_entropy": 46.3}, "the_same_rise_by_the_structures'_B3LYP-D4_kJ_per_mol": 152.3}, "rates": [{"celsius": 25, "barrier_by_ωB97M-V_kJ_per_mol": 143.9, "log10_of_the_rate_per_second_with_1_mol_per_L_of_etchant_with_its_parts_together": {"ωB97M-V": -12.4, "PBE0-D3(BJ)": -12.1, "r²SCAN-D4": -10.6, "LC-ωPBE-D3(BJ)": -13.7, "ωB97M-V in C-PCM": -13.4}}, {"celsius": 80, "barrier_by_ωB97M-V_kJ_per_mol": 153.2, "log10_of_the_rate_per_second_with_1_mol_per_L_of_etchant_with_its_parts_together": {"ωB97M-V": -9.8, "PBE0-D3(BJ)": -9.5, "r²SCAN-D4": -8.2, "LC-ωPBE-D3(BJ)": -10.8, "ωB97M-V in C-PCM": -10.7}}], "another_path": {"mechanism": "direct: no adduct of the new group was found to lie on the path", "points": ["the reactants' complex", {"point": "saddle 2", "what": "Between the two ends of its descents, Ge2–F5 forms and Ge2–Si4 breaks.", "unstable_mode_per_cm": "42i", "that_mode_mostly_changes": ["Ge2–Si4"], "free_energy_at_25_C_kJ_per_mol": {"ωB97M-V": 152.3, "PBE0-D3(BJ)": 149.7, "r²SCAN-D4": 147.2, "LC-ωPBE-D3(BJ)": 165.0, "ωB97M-V in C-PCM": 155.0}, "energy_without_thermal_terms_by_ωB97M-V_kJ_per_mol": 102.2, "centre": "Ge2", "centre's_charge": 1.05, "centre's_neighbours": [{"atoms": "Ge2–Si4", "group": "SiH₃, which leaves", "length_ang": 3.808, "bond_order": 0.06, "charge": -0.28}, {"atoms": "Ge2–O1", "group": "OH", "length_ang": 1.818, "bond_order": 0.72, "charge": -0.82, "hydrogen_bonds_accepted": 2, "angle_from_the_leaving_atom": 60}, {"atoms": "Ge2–Si3", "group": "SiH₃", "length_ang": 2.394, "bond_order": 0.94, "charge": 0.43, "angle_from_the_leaving_atom": 71}, {"atoms": "Ge2–F5", "group": "F", "length_ang": 1.818, "bond_order": 0.57, "charge": -0.57, "hydrogen_bonds_accepted": 1, "angle_from_the_leaving_atom": 151}, {"atoms": "Ge2–H12", "group": "H", "length_ang": 1.536, "bond_order": 0.91, "charge": -0.09, "angle_from_the_leaving_atom": 102}]}, {"point": "intermediate 1", "what": "an intermediate with the bond broken and a new group on the centre", "molecules": "GeSiH₅OF + SiH₃⁻ + HF + NH₄⁺ + 3 H₂O", "free_energy_at_25_C_kJ_per_mol": {"ωB97M-V": 142.5, "PBE0-D3(BJ)": 140.2, "r²SCAN-D4": 135.5, "LC-ωPBE-D3(BJ)": 155.0, "ωB97M-V in C-PCM": 144.9}, "energy_without_thermal_terms_by_ωB97M-V_kJ_per_mol": 96.1, "centre": "Ge2", "centre's_charge": 1.03, "centre's_neighbours": [{"atoms": "Ge2–Si4", "group": "SiH₃, which leaves", "length_ang": 4.135, "bond_order": 0, "charge": -0.25}, {"atoms": "Ge2–O1", "group": "OH", "length_ang": 1.8, "bond_order": 0.79, "charge": -0.82, "hydrogen_bonds_accepted": 2, "angle_from_the_leaving_atom": 48}, {"atoms": "Ge2–Si3", "group": "SiH₃", "length_ang": 2.396, "bond_order": 0.94, "charge": 0.44, "angle_from_the_leaving_atom": 67}, {"atoms": "Ge2–F5", "group": "F", "length_ang": 1.826, "bond_order": 0.56, "charge": -0.58, "hydrogen_bonds_accepted": 1, "angle_from_the_leaving_atom": 103}, {"atoms": "Ge2–H12", "group": "H", "length_ang": 1.533, "bond_order": 0.93, "charge": -0.08, "angle_from_the_leaving_atom": 147}]}, {"point": "saddle 3", "what": "Between the two ends of its descents, H19 moves from F6 to O9 and H27 moves from O9 to Si4.", "unstable_mode_per_cm": "985i", "that_mode_mostly_changes": ["O9–H27", "Si4–H27", "O9–H19", "F6–H19"], "free_energy_at_25_C_kJ_per_mol": {"ωB97M-V": 145.1, "PBE0-D3(BJ)": 141.2, "r²SCAN-D4": 137.3, "LC-ωPBE-D3(BJ)": 153.4, "ωB97M-V in C-PCM": 148.3}, "energy_without_thermal_terms_by_ωB97M-V_kJ_per_mol": 103.9, "centre": "Ge2", "centre's_charge": 1.05, "centre's_neighbours": [{"atoms": "Ge2–Si4", "group": "SiH₃, which leaves", "length_ang": 3.854, "bond_order": 0, "charge": -0.05}, {"atoms": "Ge2–O1", "group": "OH", "length_ang": 1.8, "bond_order": 0.79, "charge": -0.86, "hydrogen_bonds_accepted": 1, "angle_from_the_leaving_atom": 81}, {"atoms": "Ge2–Si3", "group": "SiH₃", "length_ang": 2.395, "bond_order": 0.95, "charge": 0.43, "angle_from_the_leaving_atom": 86}, {"atoms": "Ge2–F5", "group": "F", "length_ang": 1.818, "bond_order": 0.57, "charge": -0.61, "hydrogen_bonds_accepted": 0, "angle_from_the_leaving_atom": 166}, {"atoms": "Ge2–H12", "group": "H", "length_ang": 1.535, "bond_order": 0.91, "charge": -0.09, "angle_from_the_leaving_atom": 64}], "other_changing_bonds": [{"atoms": "Si4–H27", "length_ang": 1.934, "bond_order": 0.45}, {"atoms": "F6–H19", "length_ang": 1.116, "bond_order": 0.43}, {"atoms": "O9–H19", "length_ang": 1.239, "bond_order": 0.4}, {"atoms": "O9–H27", "length_ang": 1.159, "bond_order": 0.47}]}, "the products' complex"], "barrier_at_25_C_kJ_per_mol": {"ωB97M-V": 152.3, "PBE0-D3(BJ)": 149.7, "r²SCAN-D4": 147.2, "LC-ωPBE-D3(BJ)": 165.0, "ωB97M-V in C-PCM": 155.0}}, "other_minima": [{"point": "intermediate 2", "what": "an adduct", "molecules": "GeSi₂H₉OF + F⁻ + NH₄⁺ + 3 H₂O", "free_energy_at_25_C_kJ_per_mol": {"ωB97M-V": 20.1, "PBE0-D3(BJ)": 26.3, "r²SCAN-D4": 22.5, "LC-ωPBE-D3(BJ)": 24.0, "ωB97M-V in C-PCM": 22.7}, "energy_without_thermal_terms_by_ωB97M-V_kJ_per_mol": -44.1, "centre": "Ge2", "centre's_charge": 0.5, "centre's_neighbours": [{"atoms": "Ge2–Si4", "group": "SiH₃, which leaves", "length_ang": 2.391, "bond_order": 0.97, "charge": 0.43}, {"atoms": "Ge2–O1", "group": "OH₂", "length_ang": 2.427, "bond_order": 0.21, "charge": -0.77, "hydrogen_bonds_accepted": 0, "angle_from_the_leaving_atom": 87}, {"atoms": "Ge2–Si3", "group": "SiH₃", "length_ang": 2.392, "bond_order": 0.97, "charge": 0.45, "angle_from_the_leaving_atom": 120}, {"atoms": "Ge2–F5", "group": "F", "length_ang": 1.925, "bond_order": 0.44, "charge": -0.63, "hydrogen_bonds_accepted": 1, "angle_from_the_leaving_atom": 93}, {"atoms": "Ge2–H12", "group": "H", "length_ang": 1.533, "bond_order": 0.94, "charge": -0.08, "angle_from_the_leaving_atom": 120}]}], "net_reaction": {"about": "That bond's reaction with the neutral reagent, between separate molecules in the continuum with no explicit water, each at 1 mol/L but for water, which is pure. Against eight measured equilibria, ωB97M-V's net reactions are 28 kJ/mol (109%) too favourable for the four in which HF replaces a borate's OH, and 6 (47%) off on average for the rest. Against the NBS tables (Wagman et al., J. Phys. Chem. Ref. Data 11, Suppl. 2, 1982), ωB97M-V in SMD hydrates a lone HF 14 kJ/mol (43%) too weakly, and a water 4 kJ/mol (16%) too strongly, which by itself makes the side with HF too high.", "smiles": "F + [OH][GeH]([SiH3])[SiH3] >> [OH][GeH]([F])[SiH3] + [SiH4]", "free_energy_at_25_C_kJ_per_mol": {"ωB97M-V": -66.9, "PBE0-D3(BJ)": -48.3, "r²SCAN-D4": -63.2, "LC-ωPBE-D3(BJ)": -57.2, "CCSD(T)": -56.2, "ωB97M-V in C-PCM": -65.5}, "energy_without_thermal_terms_by_ωB97M-V_kJ_per_mol": -56.7}, "other_saddles_or_held_points": {"about": "These are the structures' own B3LYP-D4 energies, with no thermal terms, above the reactants' complex. None is on the paths above.", "list": [{"between": ["intermediate 2", "an adduct"], "is_a_saddle": true, "energy_kJ_per_mol": 39.6, "changing_bonds_ang": ["Ge–F 3.27", "Ge–O 3.06"]}, {"between": ["the reactants' complex", "intermediate 2"], "is_a_saddle": false, "energy_kJ_per_mol": 43.8, "changing_bonds_ang": ["Ge–F 3.37"]}, {"between": ["the reactants' complex", "an adduct"], "is_a_saddle": false, "energy_kJ_per_mol": 47.1, "changing_bonds_ang": ["Ge–F 3.37"]}, {"between": ["the reactants' complex", "a side reaction's product"], "is_a_saddle": false, "energy_kJ_per_mol": 71.6, "changing_bonds_ang": ["O–Ge 3.46"]}, {"between": ["intermediate 1", "a side reaction's product"], "is_a_saddle": true, "energy_kJ_per_mol": 156.0, "changing_bonds_ang": ["Ge–Si 3.82"]}, {"between": ["the products' complex", "intermediate 2"], "is_a_saddle": true, "energy_kJ_per_mol": 160.9, "changing_bonds_ang": ["O–H 1.21", "Ge–Si 4.04", "Si–H 2.08", "O–H 1.21", "O–H 1.08"]}, {"between": ["the products' complex", "an adduct"], "is_a_saddle": true, "energy_kJ_per_mol": 166.1, "changing_bonds_ang": ["O–H 1.04", "O–H 1.40", "Si–H 1.85", "F–H 1.02", "O–H 1.49", "O–H 1.25"]}]}, "starts_in_the_search": 8359, "series": ["Ge(SiH₃)–SiH₃, with H or OH on the centre, in which what changes is the number of OH groups on the centre", "GeH(SiH₃)(OH)–SiH₃ with each etchant"], "structures_ang": {"the separate cluster": ["O -0.062 -1.923 1.148", "Ge 0.509 -0.267 0.570", "Si -1.205 1.333 1.089", "Si 1.058 -0.444 -1.761", "H -0.868 -2.200 0.685", "H 1.766 -0.060 1.440", "H -2.443 0.994 0.341", "H -0.759 2.695 0.695", "H -1.500 1.316 2.546", "H -0.163 -0.792 -2.533", "H 1.589 0.853 -2.253", "H 2.079 -1.503 -1.968"], "the reactants' complex": ["O 0.821 -0.683 0.126", "Ge 1.110 -0.804 1.942", "Si 0.334 1.243 2.924", "Si -0.116 -2.780 2.513", "F 0.575 0.909 -3.604", "F -0.841 -0.874 -3.371", "N -1.450 2.262 -0.622", "O -1.764 -0.494 -0.830", "O 1.275 1.701 -1.163", "O 0.874 -2.530 -1.943", "H 1.106 0.178 -0.266", "H 2.635 -0.986 2.133", "H 1.137 2.388 2.423", "H 0.448 1.173 4.403", "H -1.089 1.454 2.550", "H 0.360 -3.924 1.693", "H -1.560 -2.558 2.249", "H 0.076 -3.092 3.952", "H -0.115 0.050 -3.503", "H -0.416 2.315 -0.737", "H -1.714 1.244 -0.694", "H -1.726 2.637 0.292", "H -1.911 2.802 -1.362", "H -1.561 -0.658 -1.778", "H -0.893 -0.646 -0.390", "H 2.099 2.210 -1.147", "H 1.120 1.451 -2.107", "H 0.262 -2.042 -2.531", "H 0.925 -1.949 -1.150"], "saddle 1": ["O -0.025 -1.794 -0.586", "Ge -1.632 -1.054 -0.342", "Si -1.798 1.336 -0.174", "Si -1.079 -0.647 3.070", "F -2.380 -1.378 -2.000", "F 1.858 -0.001 -0.685", "N 1.122 1.311 -2.859", "O -1.009 -0.127 -4.034", "O 1.462 0.482 1.700", "O 3.320 -0.826 3.091", "H 0.704 -1.124 -0.678", "H -2.455 -2.023 0.515", "H -2.237 1.841 -1.500", "H -0.483 1.917 0.169", "H -2.812 1.664 0.852", "H -0.888 -0.134 4.482", "H -1.122 -2.137 3.324", "H -2.550 -0.359 2.878", "H 1.624 0.287 0.696", "H 0.826 2.265 -2.625", "H 0.321 0.797 -3.297", "H 1.439 0.811 -1.979", "H 1.898 1.364 -3.526", "H -1.548 -0.578 -3.351", "H -1.630 0.456 -4.497", "H 2.164 -0.010 2.222", "H 0.461 0.055 2.043", "H 3.278 -0.607 4.036", "H 3.170 -1.785 3.056"], "the products' complex": ["O -1.059 -0.242 2.488", "Ge -1.038 1.529 2.000", "Si 0.048 2.191 -0.028", "Si 0.381 -0.907 -3.715", "F -2.664 1.152 0.971", "F 0.599 1.722 3.087", "N -0.561 -1.859 0.256", "O 2.133 -1.064 -0.121", "O -2.685 -0.519 -1.113", "O 2.671 0.301 2.202", "H -0.350 -0.392 3.135", "H -1.813 2.437 2.965", "H -0.036 1.082 -1.007", "H -0.674 3.369 -0.575", "H 1.470 2.549 0.193", "H 0.649 -1.302 -5.120", "H 1.564 -0.202 -3.164", "H -0.798 -0.007 -3.669", "H 0.107 -2.118 -2.903", "H 0.415 -1.609 -0.017", "H -0.657 -2.874 0.340", "H -0.764 -1.390 1.170", "H -1.250 -1.488 -0.431", "H 2.326 -0.550 0.703", "H 2.304 -0.448 -0.850", "H -2.718 0.139 -0.377", "H -2.438 -0.005 -1.897", "H 1.914 0.820 2.568", "H 2.921 -0.314 2.908"], "saddle 2": ["O -0.265 -0.710 0.054", "Ge 1.324 -1.546 -0.229", "Si 2.729 -1.524 1.709", "Si -0.793 -2.414 2.815", "F 2.034 -0.338 -1.388", "F -2.261 3.101 -0.833", "N -0.107 2.042 0.587", "O -1.652 1.781 -2.692", "O -2.085 -0.755 -1.969", "O 1.034 1.892 -2.670", "H -0.592 -1.121 0.925", "H 1.109 -2.774 -1.126", "H 4.139 -1.426 1.253", "H 2.525 -2.777 2.470", "H 2.364 -0.334 2.510", "H -2.222 -2.483 3.343", "H -0.509 -3.912 2.808", "H -0.102 -2.081 4.131", "H -2.007 2.500 -1.706", "H -0.149 1.011 0.396", "H -0.923 2.513 0.143", "H -0.117 2.207 1.599", "H 0.760 2.425 0.194", "H -1.867 0.832 -2.460", "H -0.655 1.823 -2.720", "H -2.967 -0.910 -1.598", "H -1.464 -0.805 -1.198", "H 1.330 2.664 -2.164", "H 1.388 1.120 -2.183"], "intermediate 1": ["O -0.312 -0.383 0.598", "Ge 1.198 -0.857 -0.259", "Si 1.990 -3.041 0.330", "Si -1.602 -3.069 1.831", "F 0.639 -1.000 -1.991", "F 0.919 3.618 -0.005", "N -0.084 2.031 2.008", "O -0.361 2.882 -1.839", "O -2.097 1.123 -0.843", "O 1.087 1.302 -3.449", "H -0.768 -1.216 1.019", "H 2.074 0.399 -0.303", "H 3.294 -3.239 -0.351", "H 1.008 -4.044 -0.137", "H 2.165 -3.091 1.799", "H -2.057 -4.157 0.867", "H -0.787 -3.954 2.767", "H -2.871 -2.995 2.673", "H 0.337 3.273 -0.880", "H -0.187 1.085 1.569", "H 0.318 2.688 1.302", "H -1.002 2.372 2.313", "H 0.537 1.972 2.823", "H -1.052 2.256 -1.472", "H 0.190 2.332 -2.464", "H -2.722 1.508 -0.210", "H -1.506 0.541 -0.305", "H 0.936 0.422 -3.047", "H 0.717 1.241 -4.343"], "saddle 3": ["O -0.621 0.562 1.880", "Ge -2.290 0.085 1.404", "Si -2.359 -2.273 0.990", "Si -0.706 0.394 -2.096", "F -3.201 0.341 2.955", "F -0.032 3.093 1.319", "N 1.688 -0.747 0.922", "O 1.246 -2.594 -1.241", "O 0.880 2.719 -0.818", "O 3.228 1.390 -0.173", "H -0.438 1.523 1.726", "H -2.904 1.153 0.489", "H -0.985 -2.740 0.699", "H -3.260 -2.530 -0.156", "H -2.879 -2.939 2.210", "H -1.850 0.596 -3.066", "H -1.389 -0.525 -1.098", "H 0.082 -0.659 -2.861", "H 0.392 2.953 0.296", "H 0.800 -0.314 1.263", "H 2.161 -1.212 1.703", "H 2.308 -0.001 0.535", "H 1.490 -1.447 0.176", "H 0.778 -2.044 -1.897", "H 0.589 -3.256 -0.974", "H 0.819 3.503 -1.389", "H 0.268 1.882 -1.336", "H 3.713 1.148 -0.976", "H 2.472 1.938 -0.487"], "intermediate 2": ["O 1.228 -2.157 -0.139", "Ge -1.004 -1.201 -0.143", "Si -1.686 -3.493 -0.087", "Si -0.436 -0.190 -2.234", "F -2.756 -0.405 -0.102", "F 2.803 -0.253 0.414", "N 0.317 2.550 0.920", "O 1.630 0.625 2.567", "O -2.474 2.212 0.435", "O 2.345 1.898 -0.949", "H 1.879 -1.408 0.065", "H -0.533 -0.554 1.164", "H -0.934 -4.227 0.963", "H -3.141 -3.590 0.192", "H -1.402 -4.118 -1.405", "H -1.334 -0.772 -3.266", "H 0.972 -0.438 -2.625", "H -0.683 1.272 -2.163", "H 0.443 3.506 1.267", "H -0.693 2.393 0.705", "H -2.648 1.268 0.216", "H 0.655 1.873 1.640", "H 2.261 1.676 -1.887", "H 1.027 -0.077 2.854", "H 2.103 0.247 1.774", "H -2.748 2.705 -0.354", "H 1.344 -2.787 0.588", "H 0.912 2.408 0.076", "H 2.554 1.036 -0.486"]}, "run_times": ["search by a learned potential (OrbMol-v2) plus a model of solvation (29 atoms): 1,142 s on 32 vCPUs (AMD EPYC).", "convergence of saddles, with the descents to their ends, by B3LYP-D4 in C-PCM water, in PySCF, 12 runs (29 atoms): 293 to 2,070 s each on 8 vCPUs (AMD EPYC, Intel Xeon).", "relaxation of the lowest candidates by B3LYP-D4 in C-PCM water, in PySCF, 4 runs (29 atoms): 206 to 534 s each on 8 vCPUs (AMD EPYC).", "vibrations by B3LYP-D4 in C-PCM water, in PySCF, 7 runs (29 atoms): 491 to 988 s each on 32 vCPUs (AMD EPYC, Intel Xeon).", "def2-TZVPD single points in PySCF, in four functionals in SMD water, and in ωB97M-V also in C-PCM and a vacuum, 14 runs (2 to 29 atoms): 11 to 2,275 s each on 4 vCPUs (AMD EPYC, Intel Xeon).", "search by a learned potential (OrbMol-v2) plus a model of solvation, 2 runs (12 to 17 atoms): 15 to 483 s each on 16 vCPUs (AMD EPYC).", "relaxation of the lowest candidates by B3LYP-D4 in C-PCM water, in PySCF, 5 runs (2 to 17 atoms): 12 to 150 s each on 4 vCPUs (AMD EPYC).", "vibrations by B3LYP-D4 in C-PCM water, in PySCF, 4 runs (2 to 12 atoms): 7 to 249 s each on 4 vCPUs (AMD EPYC, Intel Xeon).", "vibrations by B3LYP-D4 in C-PCM water, in PySCF (17 atoms): 161 s on 16 vCPUs (AMD EPYC).", "search by a learned potential (OrbMol-v2) plus a model of solvation, 3 runs (2 to 9 atoms): 11 to 29 s each on 4 vCPUs (AMD EPYC)."]}